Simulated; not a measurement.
{"formula": "MnCO3", "space_group": "P2/c", "property": "altermagnetism and spin splitting", "method": {"name": "r²SCAN+U (U = 1.7 eV on Mn)", "program": "dft", "known_error": "Its classing of a given order agreed with a second analysis for all 137 antiferromagnets in our tests, so it is as sure as the calculated order and structure."}, "notes": ["The remaining notes are on the crystal's structure and ground state.", "A real form can lie above another if it is made at high pressure or temperature. DFT can also misrank two forms, as r²SCAN puts rutile above anatase, and hcp Co above bcc.", "In our tests on oxides of divalent Mn or Ni, the gap in r²SCAN with a U was mostly too narrow, by up to 1.8 eV.", "r²SCAN+U can choose the wrong magnetic order, or give one to a crystal that really has none."], "values": {"is_altermagnet": false, "largest_spin_moment_within_a_sphere_μB": 4.28}, "measured": ["Measured on MnCO3 (calcite, R-3c): ordered moment 5 μB (for Mn)."], "structure": {"cell": {"a": 3.81, "b": 4.796, "c": 6.105, "beta": 106.09}, "sites": [["Mn", "2e", 0, 0.1864, 0.25], ["C", "2f", 0.5, 0.6858, 0.25], ["O", "2f", 0.5, 0.4174, 0.25], ["O", "4g", 0.2365, 0.1789, 0.6158]], "relaxed_in": "r²SCAN+U (U = 1.7 eV on Mn)", "starting_structure": "a calculated one from the Open Quantum Materials Database"}, "ground_state": {"method": "r²SCAN+U", "program": "dft", "energy_above_hull_meV_per_atom": 35, "magnetic_order": "antiferromagnetic"}, "notes_on_the_results": {"notes": ["In the calculated order, spins are parallel out to 3.54 Å, and opposed in all of the Mn–Mn pairs at 3.81 Å and in none at 4.29 Å. The real crystal's pattern can be another.", "It isn't an altermagnet, since a translation takes one spin's atoms to the other's, which makes the two spins' bands the same at every k-point. None of the orders that were searched is one.", "The remaining notes are on the crystal's structure and ground state.", "The crystal's relaxation began in space group P-1 with 10 atoms in the primitive cell, and ended within 0.03 Å of the higher symmetry of space group P2/c.", "The crystal lies 35 meV per atom above another structure of this formula, a measured one (COD 2101387) in space group R-3c."]}}